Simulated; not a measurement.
{"formula": "Na2BiAtO6", "space_group": "P2_1/c", "property": "effective masses", "method": {"name": "r²SCAN without spin–orbit coupling or phonons, as the bare bands' conductivity masses, averaged over each edge's carriers at 300 K", "program": "The DFT code and BoltzTraP2 26.3.1", "known_error": "Without spin–orbit coupling, masses in compounds of Tl, Pb, Bi, Po or At can be far off, and in our tests on two lead chalcogenides were about four times the measured ones or more."}, "notes": ["A carrier's mass is the harmonic mean over directions.", "The distance to the next band is the least at one k-point, among the states within 0.1 eV of the edge.", "Spin–orbit coupling on its heavy atoms can change the masses markedly.", "Coordinates of k are in the reciprocal axes of the conventional cell.", "The remaining notes are on the crystal's structure and ground state.", "Nearly all the compounds of At from which the hull is built are copies of like elements' compounds, so a missing competing phase is likelier than usual.", "Spin–orbit coupling, left out unless a result names it, is strong in At. In our r²SCAN tests it raised four astatides' formation energies by 0.2 eV per At atom, lowered KAtF₄'s by as much, and narrowed the astatides' gaps by up to 0.9 eV.", "With spin–orbit coupling a gap in r²SCAN is usually too narrow, so it needn't be nearer the real one than the gap without."], "structure": {"cell": {"a": 5.671, "b": 5.806, "c": 9.901, "beta": 125.01}, "sites": [["Na", "4e", 0.2608, 0.0467, 0.7496], ["Bi", "2a", 0, 0, 0], ["At", "2d", 0.5, 0, 0.5], ["O", "4e", 0.14, 0.0407, 0.2483], ["O", "4e", 0.2498, 0.6998, 0.0565], ["O", "4e", 0.3597, 0.1988, 0.0571]], "relaxed_in": "r²SCAN", "starting_structure": "a guess, made by putting other elements into another crystal's structure, with its cell estimated from like compounds, by learned potentials and a fit to DFT's volumes"}, "values": {"electron_mass_mₑ": 0.46, "electron_masses_by_direction_mₑ": {"normal to the bc plane": 0.31, "along b": 0.5, "along c": 0.76}, "electron_density_of_states_mass_mₑ": 0.51, "effective_density_of_conduction_states_at_300_K_per_cm3": 9e+18, "conduction_bottom_at": "zone-boundary point k = (0.5, 0, −1)", "distance_to_the_next_conduction_band_eV": 0.04, "hole_mass_mₑ": 1.2, "hole_masses_by_direction_mₑ": {"along b": 0.7, "along a": 1.0, "normal to the ab plane": 6.3}, "hole_density_of_states_mass_mₑ": 4.3, "effective_density_of_valence_states_at_300_K_per_cm3": 2.2e+20, "valence_top_at": "zone-boundary point k = (0.5, 0.5, −0.5)", "distance_to_the_next_valence_band_eV": 0.0}, "ground_state": {"method": "r²SCAN", "program": "dft", "energy_above_hull_meV_per_atom": 29, "magnetic_order": "none"}, "notes_on_the_results": {"notes": ["Two bands meet at the valence top, to within 5 meV.", "The remaining notes are on the crystal's structure and ground state.", "At its size, the gap in r²SCAN is typically 20 to 40% too narrow, by our tests, and can be under half the real one."]}, "run_times": {"this_property": ["r²SCAN single point with band energies, 6 runs (20 atoms, 96 k-points): from 8 s (bands at 63 k-points) to 62 s (bands at 261 k-points) on 16 vCPUs, summing to 3.4 min.", "r²SCAN single point with band energies (20 atoms, 96 k-points, bands at 1 k-point): 35 s on 4 vCPUs (Intel Xeon).", "BoltzTraP2, band interpolation and Boltzmann transport (20 atoms, 4 bands, 747 irreducible k-points): 26 s on 4 vCPUs (AMD EPYC).", "Together these used 58 vCPU-minutes."]}}